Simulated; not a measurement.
{"formula": "RbPuCl6", "space_group": "P-31c", "property": "electric field gradients and quadrupole couplings", "method": {"name": "r²SCAN+U (U = 1 eV on Pu)", "program": "dft", "known_error": "In our tests on 74 crystals, none a known magnet or with a U, 83 quadrupole couplings lay typically 10% from the measured ones, but small ones can be far off, and in four salts with nearly degenerate d orbitals Fe's Mössbauer splittings were mostly 1.6 to 3 times too large."}, "notes": ["The gradients are for atoms at rest. Vzz is the tensor's principal value of largest size. A coupling is the size of eQVzz/h, for the isotope's tabulated quadrupole moment Q (Stone, IAEA, INDC(NDS)-0833, 2021).", "Spin–orbit coupling is left out, which can move the gradients at and beside Pu. In our tests it moved some heavy elements' by next to nothing, and Bi's in Bi₂Se₃ by over half.", "The gradients are those of the magnetic state, whose order, uneven filling of the orbitals or slight distortion can give a site a gradient or an asymmetry that the structure's symmetry forbids. Where it makes a site's atoms differ, the largest is given. An NQR line leaves out the hyperfine field of that order, which would split it.", "The remaining notes are on the crystal's structure and ground state.", "r²SCAN+U can choose the wrong magnetic order, or give one to a crystal that really has none."], "caution": "The crystal's structure or ground state is in some doubt; see the notes after the results.", "values": {"sites": {"Rb": {"Vzz_1e21_V_per_m2": 0.61, "asymmetry": 0.0, "isotope": "87Rb", "quadrupole_coupling_size_MHz": 1.98, "highest_NQR_line_MHz": 0.989}, "Pu": {"Vzz_1e21_V_per_m2": null}, "Cl": {"Vzz_1e21_V_per_m2": 9.67, "asymmetry": 0.11, "Vzz_axis": "towards a neighbouring Pu", "isotope": "35Cl", "quadrupole_coupling_size_MHz": 19.1, "highest_NQR_line_MHz": 9.57}}}, "structure": {"cell": {"a": 6.961, "c": 12.951}, "sites": [["Rb", "2c", "1/3", "2/3", 0.25], ["Pu", "2b", 0, 0, 0], ["Cl", "12i", 0.0732, 0.3258, 0.6119]], "relaxed_in": "r²SCAN+U (U = 1 eV on Pu)", "starting_structure": "a calculated one from the Alexandria database"}, "ground_state": {"method": "r²SCAN+U", "program": "dft", "energy_above_hull_meV_per_atom": 60, "magnetic_order": "antiferromagnetic"}, "notes_on_the_results": {"notes": ["In 10²¹ V/m², Vzz comes out as −0.42 (asymmetry 0.11) at Pu. That isn't given as a value, since the f shell may be partly filled, and this calculation can't be relied on for which of its orbitals are filled.", "Among the atoms of Cl, Vzz lies along 6 different directions.", "By Löwdin's projections, Cl's p orbital along the axis of Vzz holds 1.66 electrons, and the two across it 1.83 each on average. These counts move charge from anions to cations, so they compare only between sites with like neighbours, and to about 0.03 electron. In our tests an imbalance of under 0.2 electron followed the gradient poorly.", "The remaining notes are on the crystal's structure and ground state.", "The ground state's moments on plutonium are the spins alone, without the orbital moments that spin–orbit coupling brings. The real moments on plutonium, and their order, may be quite different, or they may vanish.", "The electrons with a U may settle in several states, and this is the lowest that a search found in this cell."]}, "run_times": {"this_property": ["r²SCAN+U single point with electric field gradients (32 atoms, 48 k-points, spin-polarised): 1.9 min on 16 vCPUs (Intel Xeon).", "r²SCAN+U single point (32 atoms, 48 k-points, spin-polarised): 2.5 min on 16 vCPUs (Intel Xeon).", "Together these used 69 vCPU-minutes."]}}